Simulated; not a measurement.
{"material": "amorphous SiO₂/largely crystalline HfO₂ with an oxide layer of Ho, at 10.9×10¹⁴ cations/cm²", "family": "thinner and thicker dipole layers between amorphous silica and largely crystalline hafnia", "design": {"dopant": "Ho", "codopant": null, "share": 50, "cations": 12}, "added_cations_1e14_per_cm2": {"Ho": 10.88}, "method": "Learned potentials made this structure. NEP89 quenched the two films, and PET-MAD relaxed them, and then, with every mass set to 25 u, melted the middle of the stack at 5000 K, held it at 3200 K for 4.5 ps, cooled it to 1400 K in 9 ps and then to 100 K, and relaxed it. r²SCAN in our DFT code at 500 eV (PAW, Γ point, dipole correction) then relaxed it for up to 12 steps, towards 0.12 eV/Å. Atoms tagged 0 stayed where the potentials put them, and those tagged 2 moved as one body. The undoped stacks' and crystalline oxides' values were calculated beforehand in our DFT code, with the same PAW files. A threshold shift is the vacuum step of a blank, which is the same stack with a layer of HfO₂, less this stack's. The learned potential is poor for open 4f shells, so it melted Y in place of Ho, and only the DFT relaxation tells the two apart. There Ho is trivalent, with its 4f electrons held in the core, so their levels are left out of the gap. The blank's layer has as many cations as this one. What HSE06 adds to the blank is taken from a blank with eight. No cell was tested for whether bonds still join the silica to the hafnia.", "check_against_measurements": "At this dose the method failed its check. With La, Al and Y, mean shifts from the blank were 0.37 V off, where predicting no shift gives 0.29, though the three came out in the measured order. From the stack with no layer, which wasn't the check's zero, they were 0.20 V off. The measured values were interpolated or scaled from other doses, and the other elements and quantities are unchecked at this one. No measured shift was compared for Ho.", "limits": "There is no silicon channel, gate metal or fixed charge, and the layer was put at the interface by hand. The potentials have no explicit long-range electrostatics. PET-MAD's energies favour large dipoles more than r²SCAN's do, so it probably exaggerates differences between layers. The slab's free faces can set its gap. The melt's height is fixed by an assumed volume for each oxide, which the added thickness mostly repeats.", "note": "This is one small glass. Its step scatters from glass to glass by 0.6 to 1.2 V, depending on the layer, so only the mean of many is a prediction. A state's shares are as our DFT code divides it among the atoms, and another division would give other shares.", "caution": "Some of these results are doubtful; see the notes after them.", "zero_of_the_shifts": "The blank only adds HfO₂ to HfO₂, which should shift nothing, yet its vacuum step lies 0.41 ± 0.05 V from that of the stack with no layer, for an unknown cause. So the zero of these shifts is unsure by about that much, and those from the blank were mostly more negative than the measured ones.", "threshold_shift_of_all_cells_V": {"mean": -0.715, "standard_error": 0.075, "cells": 128, "mean_from_the_stack_with_no_layer": -0.305}, "r2SCAN": {"vacuum_step_hafnia_less_silica_eV": -1.22, "slab_gap_eV": 4.204, "highest_filled_state_shares": {"O": 0.95, "Si": 0.03, "Hf": 0.0, "Ho": 0.02}, "lowest_empty_state_shares": {"O": 0.44, "Si": 0.01, "Hf": 0.51, "Ho": 0.04}, "threshold_shift_V": 0.136, "largest_force_left_eV_per_angstrom": 0.084, "dopants": {"Ho": {"effective_coordination_number": 5.2, "oxygen_bond_angstrom": 2.231, "share_of_its_oxygens_on_Si": 0.4, "share_of_its_oxygens_on_Hf": 0.62}}, "Si_O_Si_bridges": 39, "oxygens_on_one_Si": 18, "O_O_bonds": 0}, "structure_from_the_learned_potentials": {"cell_angstrom": [10.5, 10.5, 30.0], "elements": "O O O Si O O Si O O Si Si Si O O Si Si O Si O Si O Si Si Si O O Si O Si O O O Si Si O O Si O O Si O O Si O O O O O O O O O O Si O Si Si O O Si O O O O O O O O Si O O O O O O O Hf Hf Hf Hf Hf Hf O Hf O Hf O O O O Hf O Hf O O O Hf O O Hf O O O O O O Hf Hf O O O O Hf Hf O O O O O O O O O O Hf O O O O O Hf Hf Hf Hf O Hf O Hf O O O O O Hf O O Ho Ho O Ho O Ho O O Ho O O O O Ho Ho Ho O O Ho O Ho O Ho O O O Ho O", "tags": "100100001000001110111101111100100010100001000010111100110001100001110101211222212111111212221122221122111111212121212111212221212211222212121221111111111111111111111111111111", "positions_angstrom": [[5.928, 7.558, 12.333], [1.394, 6.51, 7.28], [8.62, 4.161, 5.023], [9.488, 6.037, 10.346], [8.257, 10.079, 8.562], [5.277, 7.773, 5.494], [3.845, 8.242, 6.062], [9.301, 0.424, 6.461], [5.004, 8.459, 9.913], [4.896, 7.31, 8.773], [1.675, 0.043, 8.648], [8.517, 4.153, 8.15], [9.757, 8.275, 7.194], [2.667, 0.768, 7.611], [8.407, 10.201, 10.222], [7.796, 2.05, 12.287], [6.268, 2.559, 12.601], [6.628, 7.547, 6.348], [4.642, 5.922, 9.497], [3.38, 9.129, 13.956], [3.031, 2.333, 13.318], [0.323, 4.873, 15.239], [4.367, 3.67, 6.065], [5.799, 8.85, 11.25], [8.601, 6.746, 11.446], [0.017, 5.076, 11.187], [10.007, 4.12, 12.393], [9.585, 1.748, 16.14], [2.022, 5.938, 5.897], [6.277, 7.185, 7.915], [7.389, 9.11, 10.974], [3.202, 4.806, 5.931], [3.911, 0.792, 6.6], [8.727, 9.536, 7.112], [6.511, 2.832, 9.288], [3.847, 7.892, 7.666], [9.603, 0.879, 14.785], [3.892, 2.138, 5.642], [4.679, 3.568, 7.655], [0.535, 7.675, 8.0], [0.061, 2.708, 6.191], [8.583, 3.464, 12.0], [7.195, 4.681, 5.693], [7.486, 8.92, 6.28], [1.434, 8.998, 8.244], [0.747, 5.16, 5.18], [8.696, 1.843, 19.096], [3.81, 9.864, 5.82], [10.496, 7.064, 9.473], [4.175, 2.392, 9.925], [1.304, 3.501, 15.035], [2.491, 9.921, 12.843], [7.202, 4.192, 7.231], [10.064, 4.243, 5.842], [0.715, 1.087, 14.308], [4.756, 6.589, 13.052], [5.148, 2.332, 8.583], [7.341, 6.294, 5.632], [0.371, 0.977, 8.447], [1.487, 2.438, 13.75], [2.157, 10.496, 10.188], [2.702, 7.331, 5.308], [9.688, 4.899, 7.293], [8.979, 2.593, 8.267], [5.714, 4.137, 5.215], [9.84, 9.743, 10.766], [4.604, 5.141, 12.33], [8.447, 5.078, 9.489], [9.943, 1.676, 7.315], [5.169, 10.16, 11.842], [5.21, 1.019, 7.596], [4.7, 9.88, 14.539], [10.041, 0.865, 24.977], [6.377, 0.035, 16.994], [9.905, 9.575, 21.303], [1.291, 3.258, 22.962], [3.044, 4.675, 23.443], [1.291, 2.013, 24.549], [8.297, 7.257, 24.553], [9.762, 6.246, 18.309], [6.543, 4.676, 23.442], [8.403, 3.17, 20.804], [2.64, 8.88, 15.389], [6.333, 6.261, 16.132], [10.139, 4.313, 21.281], [4.646, 2.827, 20.917], [6.428, 7.313, 20.332], [8.303, 8.507, 22.97], [1.191, 6.176, 15.313], [1.293, 5.786, 23.162], [10.044, 9.922, 23.455], [1.295, 8.507, 22.969], [2.918, 0.358, 19.517], [3.322, 7.209, 20.547], [10.047, 8.554, 24.932], [3.043, 8.556, 24.925], [8.292, 2.01, 24.547], [3.041, 3.308, 24.918], [5.111, 6.01, 14.523], [10.061, 0.44, 19.726], [10.042, 3.306, 24.923], [4.792, 0.537, 23.159], [9.377, 7.123, 20.121], [2.991, 0.355, 17.381], [5.536, 8.036, 16.689], [4.621, 9.628, 19.119], [4.749, 8.544, 20.825], [4.851, 3.47, 17.572], [4.794, 5.79, 23.154], [9.92, 7.868, 17.187], [6.54, 3.307, 24.913], [2.839, 4.346, 21.186], [3.041, 9.924, 23.452], [8.155, 8.514, 20.823], [3.048, 6.113, 24.971], [6.967, 4.668, 21.275], [8.295, 0.534, 23.163], [10.07, 1.758, 21.234], [7.638, 6.582, 17.79], [1.106, 6.3, 19.056], [3.042, 0.867, 24.974], [4.99, 4.35, 19.709], [1.29, 0.535, 23.164], [4.79, 3.264, 22.959], [6.542, 9.925, 23.451], [8.348, 9.682, 19.128], [6.544, 6.114, 24.97], [9.276, 9.819, 15.121], [8.298, 3.258, 22.961], [8.295, 5.787, 23.159], [4.592, 9.767, 16.564], [6.659, 5.543, 19.445], [4.791, 2.013, 24.543], [4.796, 7.26, 24.549], [10.043, 6.112, 24.975], [10.044, 4.673, 23.447], [8.458, 4.533, 19.081], [1.294, 7.258, 24.554], [2.798, 3.778, 18.011], [6.545, 8.556, 24.923], [3.107, 9.707, 21.296], [4.794, 8.512, 22.967], [6.54, 0.867, 24.972], [1.23, 3.006, 20.919], [9.972, 4.725, 16.644], [8.56, 1.36, 13.594], [0.598, 8.219, 15.351], [1.162, 7.98, 20.688], [1.187, 9.701, 19.346], [7.898, 8.847, 16.835], [6.494, 4.151, 15.888], [3.602, 1.007, 11.549], [4.046, 2.699, 15.921], [2.878, 1.758, 21.101], [8.341, 3.176, 17.178], [6.547, 2.09, 20.936], [0.638, 2.965, 12.49], [4.434, 1.806, 19.117], [3.523, 7.65, 13.153], [5.015, 3.593, 14.176], [5.602, 4.328, 10.497], [3.12, 5.549, 19.213], [6.539, 2.68, 18.101], [9.878, 4.8, 13.88], [1.934, 2.196, 16.918], [5.143, 5.554, 17.74], [8.38, 8.079, 13.063], [7.98, 1.09, 10.981], [1.082, 8.848, 11.488], [0.021, 8.17, 13.215], [7.721, 7.362, 15.064], [1.142, 1.793, 19.095], [6.529, 0.728, 19.157], [6.504, 9.73, 21.298]]}, "structure_after_r2SCAN": {"cell_angstrom": [10.5, 10.5, 30.0], "elements": "O O O Si O O Si O O Si Si Si O O Si Si O Si O Si O Si Si Si O O Si O Si O O O Si Si O O Si O O Si O O Si O O O O O O O O O O Si O Si Si O O Si O O O O O O O O Si O O O O O O O Hf Hf Hf Hf Hf Hf O Hf O Hf O O O O Hf O Hf O O O Hf O O Hf O O O O O O Hf Hf O O O O Hf Hf O O O O O O O O O O Hf O O O O O Hf Hf Hf Hf O Hf O Hf O O O O O Hf O O Ho Ho O Ho O Ho O O Ho O O O O Ho Ho Ho O O Ho O Ho O Ho O O O Ho O", "tags": "100100001000001110111101111100100010100001000010111100110001100001110101211222212111111212221122221122111111212121212111212221212211222212121221111111111111111111111111111111", "positions_angstrom": [[5.882, 7.534, 12.211], [1.394, 6.51, 7.28], [8.62, 4.161, 5.023], [9.464, 6.068, 10.29], [8.257, 10.079, 8.562], [5.277, 7.773, 5.494], [3.845, 8.242, 6.062], [9.301, 0.424, 6.461], [4.985, 8.5, 9.86], [4.896, 7.31, 8.773], [1.675, 0.043, 8.648], [8.517, 4.153, 8.15], [9.757, 8.275, 7.194], [2.667, 0.768, 7.611], [8.416, 10.188, 10.201], [7.75, 2.096, 12.138], [6.23, 2.636, 12.419], [6.628, 7.547, 6.348], [4.608, 5.936, 9.489], [3.374, 9.104, 13.802], [3.014, 2.325, 13.121], [0.351, 4.861, 14.99], [4.367, 3.67, 6.065], [5.8, 8.856, 11.191], [8.584, 6.75, 11.397], [0.021, 5.083, 11.043], [9.989, 4.09, 12.197], [9.619, 1.681, 15.947], [2.022, 5.938, 5.897], [6.277, 7.185, 7.915], [7.391, 9.089, 10.913], [3.202, 4.806, 5.931], [3.911, 0.792, 6.6], [8.727, 9.536, 7.112], [6.513, 2.814, 9.274], [3.847, 7.892, 7.666], [9.597, 0.87, 14.56], [3.892, 2.138, 5.642], [4.679, 3.568, 7.655], [0.535, 7.675, 8.0], [0.061, 2.708, 6.191], [8.556, 3.48, 11.792], [7.195, 4.681, 5.693], [7.486, 8.92, 6.28], [1.434, 8.998, 8.244], [0.747, 5.16, 5.18], [8.719, 1.871, 18.733], [3.81, 9.864, 5.82], [10.49, 7.103, 9.46], [4.163, 2.419, 9.9], [1.303, 3.484, 14.774], [2.474, 9.931, 12.73], [7.202, 4.192, 7.231], [10.064, 4.243, 5.842], [0.683, 1.07, 14.043], [4.683, 6.593, 12.885], [5.148, 2.332, 8.583], [7.341, 6.294, 5.632], [0.371, 0.977, 8.447], [1.462, 2.413, 13.5], [2.163, 10.504, 10.171], [2.702, 7.331, 5.308], [9.688, 4.899, 7.293], [8.979, 2.593, 8.267], [5.714, 4.137, 5.215], [9.828, 9.72, 10.797], [4.509, 5.129, 12.201], [8.413, 5.123, 9.443], [9.943, 1.676, 7.315], [5.213, 10.194, 11.758], [5.21, 1.019, 7.596], [4.716, 9.837, 14.324], [10.101, 0.922, 24.564], [6.445, 0.081, 16.672], [9.962, 9.629, 20.896], [1.352, 3.315, 22.548], [3.104, 4.732, 23.029], [1.351, 2.07, 24.135], [8.357, 7.314, 24.139], [9.818, 6.239, 18.01], [6.603, 4.733, 23.028], [8.455, 3.202, 20.414], [2.679, 8.798, 15.239], [6.386, 6.292, 15.836], [10.199, 4.366, 20.86], [4.694, 2.848, 20.543], [6.477, 7.366, 19.955], [8.363, 8.564, 22.556], [1.234, 6.154, 15.038], [1.353, 5.843, 22.748], [10.104, 9.978, 23.042], [1.355, 8.564, 22.555], [2.952, 0.404, 19.141], [3.375, 7.262, 20.177], [10.107, 8.61, 24.518], [3.103, 8.612, 24.512], [8.353, 2.067, 24.134], [3.101, 3.365, 24.504], [5.016, 6.04, 14.365], [10.113, 0.482, 19.33], [10.102, 3.363, 24.509], [4.852, 0.594, 22.745], [9.436, 7.151, 19.79], [3.021, 0.423, 17.034], [5.658, 8.077, 16.427], [4.658, 9.648, 18.698], [4.805, 8.584, 20.426], [4.895, 3.503, 17.281], [4.854, 5.847, 22.74], [9.93, 7.86, 16.888], [6.6, 3.364, 24.499], [2.9, 4.405, 20.794], [3.101, 9.98, 23.038], [8.213, 8.561, 20.43], [3.108, 6.17, 24.557], [7.018, 4.718, 20.894], [8.355, 0.59, 22.749], [10.138, 1.808, 20.832], [7.693, 6.596, 17.465], [1.179, 6.359, 18.702], [3.102, 0.924, 24.56], [5.039, 4.38, 19.364], [1.35, 0.592, 22.75], [4.85, 3.32, 22.545], [6.602, 9.981, 23.037], [8.401, 9.709, 18.732], [6.604, 6.17, 24.556], [9.272, 9.794, 14.811], [8.358, 3.315, 22.547], [8.355, 5.843, 22.745], [4.664, 9.786, 16.36], [6.697, 5.587, 19.092], [4.851, 2.07, 24.129], [4.856, 7.316, 24.135], [10.103, 6.168, 24.561], [10.104, 4.73, 23.033], [8.486, 4.546, 18.715], [1.354, 7.315, 24.14], [2.828, 3.782, 17.775], [6.605, 8.612, 24.509], [3.164, 9.751, 20.888], [4.854, 8.569, 22.553], [6.6, 0.924, 24.558], [1.291, 3.074, 20.505], [10.033, 4.698, 16.402], [8.502, 1.445, 13.466], [0.646, 8.188, 15.135], [1.227, 8.036, 20.298], [1.236, 9.722, 18.952], [7.923, 8.852, 16.538], [6.51, 4.169, 15.587], [3.624, 0.988, 11.471], [4.024, 2.753, 15.66], [2.91, 1.803, 20.719], [8.362, 3.186, 16.841], [6.603, 2.138, 20.565], [0.613, 2.928, 12.24], [4.513, 1.809, 18.766], [3.447, 7.651, 12.93], [4.989, 3.655, 13.966], [5.548, 4.312, 10.435], [3.185, 5.607, 18.86], [6.582, 2.707, 17.774], [9.855, 4.747, 13.687], [1.98, 2.25, 16.62], [5.159, 5.606, 17.425], [8.474, 8.203, 12.895], [7.951, 1.08, 10.892], [1.133, 8.81, 11.373], [0.097, 8.1, 13.048], [7.753, 7.388, 14.771], [1.185, 1.813, 18.713], [6.608, 0.766, 18.814], [6.556, 9.793, 20.872]]}, "notes_on_the_results": {"known_limit": "Where our DFT code holds a lanthanide's 4f shell in the core, it uses pslibrary's PAW files with an added f projector. That projector was set by agreement with VASP, so a repeat in VASP isn't wholly independent. "}, "run_times": ["melt and quench of 2 cells with the learned potential PET-MAD, 64 runs (174 atoms): 2,765 to 5,926 s each on 4 vCPUs (AMD EPYC, Intel Xeon).", "r²SCAN relaxation in our DFT code, 128 runs (174 atoms): 174 to 1,104 s each on 16 vCPUs (AMD EPYC, Intel Xeon).", "HSE06 single point in our DFT code, 4 runs (174 atoms): 585 to 1,023 s each on 16 vCPUs (AMD EPYC, Intel Xeon)."]}